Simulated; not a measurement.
{"material": "amorphous BTaO₄ on monolayer WS₂", "family": "amorphous insulators on monolayer channels", "design": {"channel": "WS2", "host": "Ta", "guest": "B", "share": 0.5, "nitrogen": 0}, "what": "one periodic stack of amorphous BTaO₄ and monolayer WS₂, with two interfaces", "formula": "Ta20W12B20H8O84S24", "method": "A stack is periodic, with one perfect trigonal prismatic sheet of 12 formula units between the two faces of a film of the insulator. The film was melted and quenched alone by the learned potential PET-MAD, with every mass set to 25 u, and four hydrogens on each face, which extra anions balance (two H₂O in an oxide). Restraints kept it within 21 Å, the anions apart, and each hydrogen on an anion near its face. That potential, with D3's dispersion, laid the sheet on the film and set the stack's height. Then r²SCAN+rVV10 relaxed its atoms for up to about eight steps at Γ, and r²SCAN at one other k-point lined up the sheet and the film's middle by the potentials at their atoms. The insulator's edges are medians over 6 cells of the glass alone, which PET-MAD quenched and r²SCAN relaxed. They are from PBE0 with 1/ε∞ of exact exchange, in one snapshot of PET-MAD's zero-point and 300 K vibrations. The sheet is cut from the 2H crystal, as r²SCAN+rVV10 relaxes that. Its edges are the free sheet's in HSE06, each moved as spin–orbit coupling moves r²SCAN's. The code is our DFT code, but for the crystal, the spin–orbit shifts and the glass's ε∞, which are VASP's.", "check_against_measurements": {"summary": "This method failed its check, against 20 barriers for holes by photoemission on MoS₂ and WS₂ of one or more layers. A change of insulator was 1.31 eV off (root mean square), where 0.5 was allowed and predicting no change gives 1.28. The values were 1.0 eV off, and the worst, one each of TiO₂ and ZnO, 2.5 eV. Three changes of channel on silica were 0.95 eV off, against 0.57. Six conduction edges by internal photoemission were from 0.4 eV too low to 1.4 eV too high. These figures are from before hydrogen was tethered to the anions in the melt. The channel's gap, which the barrier for electrons subtracts, is unchecked, as are the density, the permittivity and the bonds.", "properties": {}}, "caveats": ["The barriers rest on the dipoles of the film's faces, which the potential and the assumed amount of hydrogen set, and the standard errors leave that out. The potential feels no long-range field, and nothing keeps a film unpolarised. So a stack's barriers are for the film's middle, between faces whose own can differ by 2 eV. An insulator that is grown on a sheet may meet it quite differently, and its screening of the sheet's gap isn't included.", "A stack has a gap if r²SCAN gives it over 0.3 eV at its one k-point. The others are averaged in, and the mean is unsound if they are the majority.", "By our own rule, a cell is partly crystallised if its cations' strongest Bragg peak is over half a perfect crystal's. Glassy ones have 0.15 to 0.4 of it, and some lie between.", "The hybrid's gaps of these glasses can miss those of real films by about 2 eV either way. Silica's is 9.9 eV against a measured 8.9 (Afanas'ev and Stesmans, 2000).", "The quick quench leaves defects in some films, such as molecules of water, or silicon with under four anions."], "this_stack": {"electron_barrier_ev": 1.076, "hole_barrier_ev": 3.356, "r2scan_gap_at_one_k_point_ev": 2.385}, "mean_of_all_stacks": {"electron_barrier_ev": 1.041, "hole_barrier_ev": 3.39, "percent_with_a_gap": 100.0}, "partly_crystallised": false, "strongest_bragg_peak_of_the_cations": 0.164, "closest_pair_across_without_hydrogen": {"atoms": "S–O", "angstrom": 3.05}, "hydrogens_on_no_anion": 0, "oxygens_with_two_or_more_hydrogens": 2, "quench_ps": 14.4, "structure_from_learned_potential": {"lattice_angstrom": [[10.97, 0.0, 0.0], [-5.485, 9.5, 0.0], [0.0, 0.0, 26.416]], "sites_fractional": [["W", 0.1469, 0.6554, 0.0563], ["S", 0.8133, 0.3221, 0.9968], ["S", 0.8129, 0.3229, 0.1151], ["W", 0.3132, 0.9884, 0.0566], ["S", 0.9806, 0.6558, 0.9974], ["S", 0.9796, 0.655, 0.1148], ["W", 0.1463, 0.1551, 0.0563], ["S", 0.8139, 0.8226, 0.9972], ["S", 0.8123, 0.8214, 0.1155], ["W", 0.3132, 0.4885, 0.0556], ["S", 0.9797, 0.155, 0.9973], ["S", 0.9803, 0.1559, 0.1155], ["W", 0.4797, 0.8217, 0.0563], ["S", 0.1463, 0.489, 0.9969], ["S", 0.1473, 0.4891, 0.1152], ["W", 0.4801, 0.322, 0.0554], ["S", 0.1452, 0.987, 0.9984], ["S", 0.1465, 0.9889, 0.1158], ["W", 0.6462, 0.6557, 0.0558], ["S", 0.3126, 0.3211, 0.9965], ["S", 0.3138, 0.3224, 0.1142], ["W", 0.8131, 0.9886, 0.0566], ["S", 0.4799, 0.6559, 0.9967], ["S", 0.4793, 0.6545, 0.115], ["W", 0.6465, 0.1556, 0.0561], ["S", 0.313, 0.8219, 0.9973], ["S", 0.3132, 0.8218, 0.1156], ["W", 0.813, 0.4885, 0.0557], ["S", 0.4789, 0.154, 0.9968], ["S", 0.4801, 0.1567, 0.1153], ["W", 0.9793, 0.8216, 0.0567], ["S", 0.6469, 0.4894, 0.9962], ["S", 0.6462, 0.4896, 0.1142], ["W", 0.9796, 0.3223, 0.0563], ["S", 0.6467, 0.9883, 0.9972], ["S", 0.6462, 0.9888, 0.1155], ["Ta", 0.9379, 0.3412, 0.2865], ["O", 0.2691, 0.9946, 0.7149], ["O", 0.8305, 0.3682, 0.4843], ["Ta", 0.6201, 0.8132, 0.4859], ["O", 0.9177, 0.0931, 0.4587], ["O", 0.9205, 0.5869, 0.4177], ["O", 0.4038, 0.8872, 0.3945], ["O", 0.0425, 0.8193, 0.2547], ["Ta", 0.5733, 0.6732, 0.8211], ["B", 0.5701, 0.2811, 0.3624], ["O", 0.1098, 0.3183, 0.6498], ["B", 0.4245, 0.5292, 0.451], ["O", 0.5909, 0.3799, 0.3275], ["O", 0.6275, 0.4914, 0.691], ["O", 0.1868, 0.9855, 0.3381], ["Ta", 0.1872, 0.2827, 0.2707], ["O", 0.7532, 0.7473, 0.842], ["Ta", 0.0984, 0.5357, 0.7497], ["O", 0.2442, 0.1064, 0.7967], ["O", 0.6558, 0.9407, 0.543], ["O", 0.6325, 0.4256, 0.5169], ["B", 0.105, 0.6692, 0.6502], ["Ta", 0.9595, 0.192, 0.6874], ["Ta", 0.2886, 0.5098, 0.6423], ["O", 0.2565, 0.5486, 0.7091], ["O", 0.6245, 0.6343, 0.5365], ["O", 0.8055, 0.615, 0.5791], ["Ta", 0.4069, 0.819, 0.8251], ["O", 0.0843, 0.0895, 0.2661], ["Ta", 0.8638, 0.396, 0.4139], ["B", 0.3972, 0.0345, 0.7354], ["Ta", 0.6256, 0.1944, 0.6501], ["B", 0.998, 0.6906, 0.2348], ["O", 0.5598, 0.6071, 0.7529], ["O", 0.7911, 0.2046, 0.6779], ["O", 0.0221, 0.0963, 0.7332], ["O", 0.6733, 0.3172, 0.3983], ["O", 0.0663, 0.2885, 0.3293], ["Ta", 0.4989, 0.4142, 0.2714], ["O", 0.1658, 0.6056, 0.6252], ["O", 0.9499, 0.0189, 0.3587], ["B", 0.8766, 0.9176, 0.6169], ["O", 0.5204, 0.1161, 0.7111], ["O", 0.9707, 0.546, 0.7979], ["O", 0.7743, 0.6066, 0.7591], ["O", 0.805, 0.8286, 0.2825], ["O", 0.565, 0.8419, 0.7907], ["O", 0.0871, 0.371, 0.2408], ["O", 0.1834, 0.5844, 0.4727], ["O", 0.5072, 0.4837, 0.8474], ["O", 0.522, 0.2941, 0.6401], ["B", 0.1796, 0.4851, 0.4411], ["Ta", 0.01, 0.1811, 0.3958], ["B", 0.7358, 0.6856, 0.5727], ["B", 0.577, 0.4112, 0.8538], ["O", 0.7198, 0.4774, 0.8531], ["O", 0.406, 0.1755, 0.2624], ["O", 0.7539, 0.8006, 0.6001], ["O", 0.0, 0.9174, 0.6061], ["O", 0.9393, 0.449, 0.3396], ["O", 0.4368, 0.7216, 0.521], ["B", 0.5174, 0.4064, 0.6599], ["O", 0.6314, 0.8031, 0.2228], ["O", 0.3065, 0.8187, 0.5615], ["O", 0.1731, 0.1904, 0.4244], ["O", 0.9779, 0.7124, 0.884], ["O", 0.2126, 0.0358, 0.8943], ["Ta", 0.2939, 0.9787, 0.3912], ["B", 0.9316, 0.9851, 0.478], ["Ta", 0.3529, 0.0828, 0.846], ["O", 0.6314, 0.4025, 0.2246], ["O", 0.2465, 0.6819, 0.7927], ["O", 0.5358, 0.0291, 0.6147], ["B", 0.7732, 0.4638, 0.2287], ["B", 0.5437, 0.9344, 0.3941], ["Ta", 0.8774, 0.6402, 0.8222], ["O", 0.4443, 0.4487, 0.4861], ["O", 0.0087, 0.5682, 0.5465], ["O", 0.2431, 0.4871, 0.5685], ["O", 0.855, 0.607, 0.225], ["O", 0.5888, 0.6104, 0.2728], ["B", 0.7412, 0.1073, 0.3445], ["O", 0.4584, 0.1475, 0.3614], ["O", 0.7548, 0.3231, 0.5954], ["O", 0.3356, 0.3477, 0.3181], ["O", 0.3958, 0.9421, 0.8745], ["O", 0.0098, 0.8374, 0.7943], ["O", 0.412, 0.4354, 0.6485], ["O", 0.0078, 0.3405, 0.7416], ["O", 0.823, 0.1899, 0.3848], ["O", 0.8369, 0.3853, 0.2381], ["B", 0.9978, 0.7167, 0.3941], ["O", 0.9632, 0.0011, 0.8827], ["O", 0.0497, 0.3832, 0.4224], ["O", 0.6166, 0.9882, 0.3499], ["O", 0.4387, 0.6943, 0.8654], ["O", 0.0515, 0.6217, 0.6981], ["O", 0.0962, 0.7742, 0.6271], ["Ta", 0.8087, 0.4549, 0.5452], ["B", 0.5666, 0.4999, 0.513], ["O", 0.343, 0.3642, 0.2243], ["O", 0.1315, 0.8017, 0.4103], ["Ta", 0.4876, 0.8516, 0.5812], ["O", 0.0639, 0.0012, 0.4846], ["O", 0.2886, 0.0701, 0.4509], ["B", 0.0339, 0.8487, 0.6415], ["O", 0.0024, 0.8568, 0.691], ["O", 0.8151, 0.8583, 0.4873], ["B", 0.6785, 0.7495, 0.2598], ["O", 0.5373, 0.6567, 0.4389], ["O", 0.7878, 0.1534, 0.2962], ["O", 0.5012, 0.2644, 0.8591], ["O", 0.0951, 0.6496, 0.2262], ["O", 0.8772, 0.0256, 0.6426], ["O", 0.9409, 0.7554, 0.356], ["O", 0.296, 0.4795, 0.4283], ["O", 0.6115, 0.9317, 0.437], ["Ta", 0.9941, 0.9075, 0.3075], ["Ta", 0.2014, 0.6222, 0.5432], ["Ta", 0.0988, 0.9767, 0.747], ["O", 0.4474, 0.7075, 0.6273], ["B", 0.1763, 0.0921, 0.4557], ["O", 0.4042, 0.9925, 0.7851], ["B", 0.6544, 0.5708, 0.7337], ["H", 0.4064, 0.1358, 0.2957], ["H", 0.0612, 0.5631, 0.2076], ["H", 0.697, 0.901, 0.2167], ["H", 0.4668, 0.1595, 0.2404], ["H", 0.1186, 0.0296, 0.8895], ["H", 0.9233, 0.0091, 0.9141], ["H", 0.8921, 0.9119, 0.8678], ["H", 0.0501, 0.8056, 0.8935]]}, "structure_after_r2scan": {"lattice_angstrom": [[10.97, 0.0, 0.0], [-5.485, 9.5, 0.0], [0.0, 0.0, 26.416]], "sites_fractional": [["W", 0.0733, 0.5894, 0.0504], ["S", 0.7397, 0.2559, 0.9914], ["S", 0.7396, 0.256, 0.1105], ["W", 0.2397, 0.9223, 0.0507], ["S", 0.9052, 0.5881, 0.9915], ["S", 0.9065, 0.5882, 0.1099], ["W", 0.0732, 0.089, 0.051], ["S", 0.74, 0.7559, 0.9913], ["S", 0.739, 0.755, 0.1105], ["W", 0.2397, 0.4224, 0.0509], ["S", 0.9062, 0.0894, 0.992], ["S", 0.9064, 0.0893, 0.1104], ["W", 0.4066, 0.7559, 0.0504], ["S", 0.0731, 0.4226, 0.9913], ["S", 0.0733, 0.4234, 0.1102], ["W", 0.4056, 0.2557, 0.0507], ["S", 0.0718, 0.9214, 0.9921], ["S", 0.0729, 0.9218, 0.1105], ["W", 0.5727, 0.5893, 0.0506], ["S", 0.2389, 0.2556, 0.9913], ["S", 0.2393, 0.2556, 0.1103], ["W", 0.7394, 0.9219, 0.051], ["S", 0.406, 0.5887, 0.9912], ["S", 0.4064, 0.5896, 0.1101], ["W", 0.5736, 0.0892, 0.051], ["S", 0.2398, 0.7562, 0.9909], ["S", 0.2405, 0.7561, 0.1097], ["W", 0.739, 0.4219, 0.0508], ["S", 0.4075, 0.0895, 0.9918], ["S", 0.4061, 0.0891, 0.1102], ["W", 0.9056, 0.755, 0.0511], ["S", 0.5726, 0.4223, 0.9912], ["S", 0.5716, 0.4224, 0.1097], ["W", 0.9063, 0.2565, 0.051], ["S", 0.574, 0.923, 0.9913], ["S", 0.5727, 0.922, 0.1102], ["Ta", 0.957, 0.3597, 0.2861], ["O", 0.2886, 0.0016, 0.7163], ["O", 0.8494, 0.3884, 0.4847], ["Ta", 0.6374, 0.8278, 0.4858], ["O", 0.9325, 0.1096, 0.4588], ["O", 0.9419, 0.6059, 0.4177], ["O", 0.4201, 0.9053, 0.3941], ["O", 0.0648, 0.8378, 0.2572], ["Ta", 0.5985, 0.6888, 0.8255], ["B", 0.5884, 0.3013, 0.3621], ["O", 0.1346, 0.3361, 0.6518], ["B", 0.4391, 0.5418, 0.4543], ["O", 0.6097, 0.3969, 0.3258], ["O", 0.6524, 0.5136, 0.6942], ["O", 0.2037, 0.0058, 0.3401], ["Ta", 0.2073, 0.3008, 0.27], ["O", 0.7783, 0.764, 0.8467], ["Ta", 0.1236, 0.5538, 0.7525], ["O", 0.2729, 0.1229, 0.7967], ["O", 0.6753, 0.9556, 0.5427], ["O", 0.6518, 0.4444, 0.5178], ["B", 0.1276, 0.6867, 0.653], ["Ta", 0.985, 0.2108, 0.6896], ["Ta", 0.3125, 0.5288, 0.6438], ["O", 0.2803, 0.566, 0.7101], ["O", 0.6429, 0.6526, 0.5382], ["O", 0.8249, 0.633, 0.5801], ["Ta", 0.4323, 0.835, 0.8285], ["O", 0.1006, 0.1067, 0.2675], ["Ta", 0.8815, 0.4146, 0.414], ["B", 0.4163, 0.0439, 0.7375], ["Ta", 0.6479, 0.2108, 0.6531], ["B", 0.0192, 0.7097, 0.2361], ["O", 0.5822, 0.6265, 0.7565], ["O", 0.8157, 0.2259, 0.6797], ["O", 0.0492, 0.1167, 0.7344], ["O", 0.6915, 0.3408, 0.3985], ["O", 0.0837, 0.3048, 0.3296], ["Ta", 0.5194, 0.4308, 0.2688], ["O", 0.1886, 0.6232, 0.6276], ["O", 0.9654, 0.0353, 0.3599], ["B", 0.8984, 0.9358, 0.6185], ["O", 0.5399, 0.127, 0.7132], ["O", 0.9943, 0.5626, 0.8], ["O", 0.7969, 0.626, 0.7631], ["O", 0.8224, 0.8464, 0.2825], ["O", 0.5924, 0.8609, 0.7953], ["O", 0.1085, 0.3906, 0.2414], ["O", 0.1968, 0.599, 0.4752], ["O", 0.5328, 0.4989, 0.8504], ["O", 0.5456, 0.3131, 0.6449], ["B", 0.1942, 0.5005, 0.4436], ["Ta", 0.0261, 0.1989, 0.3958], ["B", 0.7557, 0.7042, 0.5739], ["B", 0.6029, 0.4263, 0.8567], ["O", 0.7462, 0.4945, 0.8569], ["O", 0.4241, 0.1905, 0.263], ["O", 0.7744, 0.8194, 0.6015], ["O", 0.0198, 0.9319, 0.6072], ["O", 0.9571, 0.4655, 0.3396], ["O", 0.454, 0.7395, 0.5219], ["B", 0.5427, 0.4278, 0.6631], ["O", 0.6239, 0.8337, 0.2406], ["O", 0.3264, 0.8366, 0.5639], ["O", 0.1891, 0.2088, 0.4245], ["O", 0.0113, 0.7349, 0.8846], ["O", 0.2317, 0.0518, 0.8942], ["Ta", 0.3116, 0.9992, 0.3922], ["B", 0.9481, 0.0024, 0.4777], ["Ta", 0.3765, 0.0985, 0.8482], ["O", 0.6537, 0.422, 0.2229], ["O", 0.2732, 0.6949, 0.7954], ["O", 0.5606, 0.0467, 0.6166], ["B", 0.7955, 0.4842, 0.2282], ["B", 0.5593, 0.9505, 0.3937], ["Ta", 0.9024, 0.6571, 0.8255], ["O", 0.4579, 0.4635, 0.4905], ["O", 0.0268, 0.5808, 0.55], ["O", 0.2632, 0.5047, 0.57], ["O", 0.8765, 0.6275, 0.227], ["O", 0.6083, 0.627, 0.2711], ["B", 0.7585, 0.1262, 0.3444], ["O", 0.477, 0.168, 0.3625], ["O", 0.7692, 0.3378, 0.5964], ["O", 0.3566, 0.3705, 0.3167], ["O", 0.4187, 0.9582, 0.8769], ["O", 0.0316, 0.8534, 0.7953], ["O", 0.4388, 0.4577, 0.65], ["O", 0.0332, 0.3587, 0.7435], ["O", 0.8385, 0.2083, 0.3852], ["O", 0.8596, 0.4055, 0.237], ["B", 0.0166, 0.7379, 0.3952], ["O", 0.9928, 0.0318, 0.875], ["O", 0.0663, 0.4008, 0.423], ["O", 0.6343, 0.0067, 0.3499], ["O", 0.4636, 0.7097, 0.8688], ["O", 0.0776, 0.6418, 0.7013], ["O", 0.1152, 0.7887, 0.629], ["Ta", 0.8267, 0.471, 0.5466], ["B", 0.5841, 0.5172, 0.5154], ["O", 0.361, 0.3746, 0.2225], ["O", 0.1487, 0.8246, 0.4128], ["Ta", 0.5083, 0.8697, 0.5821], ["O", 0.0809, 0.0199, 0.4847], ["O", 0.3077, 0.0921, 0.4519], ["B", 0.0543, 0.8651, 0.6431], ["O", 0.024, 0.8758, 0.6924], ["O", 0.8328, 0.8738, 0.4868], ["B", 0.6882, 0.7715, 0.2649], ["O", 0.5538, 0.6671, 0.441], ["O", 0.8055, 0.1719, 0.2961], ["O", 0.5272, 0.2797, 0.8607], ["O", 0.1168, 0.6705, 0.2259], ["O", 0.9014, 0.0448, 0.6442], ["O", 0.9583, 0.7757, 0.3575], ["O", 0.3109, 0.4942, 0.4319], ["O", 0.6262, 0.9428, 0.4362], ["Ta", 0.0106, 0.9253, 0.3078], ["Ta", 0.2208, 0.6396, 0.5456], ["Ta", 0.1224, 0.9928, 0.7488], ["O", 0.4691, 0.7264, 0.6281], ["B", 0.1935, 0.1111, 0.456], ["O", 0.4241, 0.0031, 0.7872], ["B", 0.6774, 0.5911, 0.7374], ["H", 0.4311, 0.1531, 0.2959], ["H", 0.0832, 0.5834, 0.2078], ["H", 0.6807, 0.9348, 0.2403], ["H", 0.4666, 0.1603, 0.2376], ["H", 0.1394, 0.0483, 0.8864], ["H", 0.9596, 0.0658, 0.9025], ["H", 0.9158, 0.9376, 0.867], ["H", 0.0748, 0.8241, 0.9002]]}, "definitions": "The barrier for holes is the channel's valence edge less the insulator's, and that for electrons is the insulator's conduction edge less the channel's. By our own rule, the glass's valence edge passes over one filled level for every 20 anions, which in oxides usually puts it 0.2 to 0.7 eV under the highest, and with nitrogen can put it further. Its conduction edge passes over up to as many empty levels that are spread over fewer than ten atoms.", "run_times": ["r²SCAN and HSE06 on the channel in our DFT code, 2 runs (3 to 12 atoms): 22 to 28 s each on 16 vCPUs (AMD EPYC, Intel Xeon).", "melt, quench and vibrations of the glass with PET-MAD, 6 runs (108 atoms): 2,777 to 2,928 s each on 4 vCPUs (AMD EPYC).", "r²SCAN relaxation of the glass in our DFT code, 6 runs (108 atoms): 196 to 463 s each on 16 vCPUs (AMD EPYC).", "levels of the glass in our DFT code, once with HSE06 and twice with dielectric-dependent PBE0, 6 runs (108 atoms): 207 to 938 s each on 16 vCPUs (AMD EPYC).", "melt and quench of the film with PET-MAD, 16 runs (132 atoms): 1,993 to 2,353 s each on 4 vCPUs (AMD EPYC).", "relaxation of the sheet on the film with PET-MAD and D3, 16 runs (168 atoms): 502 to 789 s each on 4 vCPUs (AMD EPYC).", "r²SCAN+rVV10 relaxation of the stack in our DFT code, 16 runs (168 atoms): 70 to 147 s each on 16 vCPUs (AMD EPYC, Intel Xeon)."]}